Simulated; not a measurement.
{"formula": "Ni3AuSi6", "space_group": "R-3m", "property": "vacancy", "of": {"defect": "Au vacancy", "charge": 0}, "method": {"name": "r²SCAN supercell, relaxed in a fixed cell", "program": "dft", "known_error": "In 25 pure metals the vacancy's energy was 0.3 eV from the measured one on average and up to 1.1 eV off; no alloy or metallic compound was checked, and of magnetic compounds only two oxides, whose O vacancies were 0.3 and 0.9 eV too high."}, "notes": ["It is in a supercell of 70 atoms that repeats every 9.9 Å.", "In the compound the chemical potential of Au is at most its element's, and wherever it is lower, the vacancy costs less by as much.", "The values leave out spin–orbit coupling."], "values": {"formation_energy_with_its_atom_put_in_its_element_eV": 1.18, "the_same_with_no_atom_moved_eV": 1.34, "element_as": "fcc Au (space group Fm-3m)", "change_of_net_moment_muB": 0.0}, "structure": {"cell": {"a": 3.749, "c": 33.659}, "sites": [["Ni", "3a", 0, 0, 0], ["Ni", "6c", 0, 0, 0.4245], ["Au", "3b", 0, 0, 0.5], ["Si", "6c", 0, 0, 0.0697], ["Si", "6c", 0, 0, 0.2142], ["Si", "6c", 0, 0, 0.3574]], "relaxed_in": "r²SCAN", "starting_structure": "a calculated one from the Materials Project"}, "ground_state": {"method": "r²SCAN", "program": "dft", "energy_above_hull_meV_per_atom": 0, "magnetic_order": "none"}, "notes_on_the_results": {"notes": ["Relaxing moves the nearest atoms: 2 Ni by 0.10 Å inwards; 6 Si by 0.01 Å inwards.", "A learned potential (PET-OMat) gave DFT its first guess, and found no other low minimum by pushing the atoms around this vacancy."]}, "run_times": {"this_property": ["The learned potential PET-OMat, relaxations of a supercell with a vacancy (69 atoms, 1 defect position): 32 s on 16 vCPUs (AMD EPYC).", "r²SCAN relaxation in a fixed cell (69 atoms, 18 k-points, 4 steps): 29 s on 16 vCPUs (AMD EPYC).", "r²SCAN relaxation in a fixed cell (70 atoms, 18 k-points, 4 steps): 4 s on one H100 GPU.", "r²SCAN single point, 4 runs: from 17 s (10 atoms, 126 k-points) to 7.1 min (69 atoms, 18 k-points, spin-polarised) on 4 vCPUs (Intel Xeon), summing to 12 min.", "r²SCAN single point, 2 runs (69 atoms): 3 s (18 k-points) and 7 s (168 k-points) on one H100 GPU.", "Together these used 64 vCPU-minutes and 15 s of an H100.", "Its runs, timed or not, include those on the perfect crystal, but not any shared ones behind its element's energy."]}}